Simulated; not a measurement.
{"formula": "Ba8Rh3Pd", "space_group": "R-3m", "property": "Bader charges", "method": {"name": "r²SCAN+rVV10, with Bader's analysis of the density", "program": "our DFT code", "known_error": "In our tests on over 100 crystals, our DFT code's and VASP's mean charges of an element differed by 0.01 e in the median, and by about 0.3 e at most, in perchlorates, where our DFT code's match a calculation with all the electrons."}, "notes": ["A Bader charge is not an oxidation state: in a salt it's usually smaller, and in an alloy it also counts how the atoms share the space.", "Our own script averages the atoms' charges, and gives any maximum of the density on a bond between two like atoms of a non-metal or metalloid to those atoms.", "Electrons between the atoms, as in an electride, count as an atom's unless the density has a maximum there."], "structure": {"cell": {"a": 9.053, "c": 21.061}, "sites": [["Ba", "6c", 0, 0, 0.2433], ["Ba", "18h", 0.1617, 0.8383, 0.0908], ["Rh", "9d", 0.5, 0, 0.5], ["Pd", "3b", 0, 0, 0.5]], "relaxed_in": "r²SCAN+rVV10", "starting_structure": "a calculated one from the Alexandria database"}, "values": {"mean_charges_e": {"Ba": 0.84, "Rh": -1.74, "Pd": -1.51}, "mean_basin_volumes_Å3": {"Ba": 41.7, "Rh": 40.7, "Pd": 41.9}}, "ground_state": {"method": "r²SCAN+rVV10", "program": "our DFT code", "energy_above_hull_meV_per_atom": 24, "magnetic_order": "none"}, "run_times": {"this_property": ["Our DFT code, r²SCAN+rVV10 single point with Bader charges (12 atoms, 6×6×6 k-mesh): 20 s on 16 vCPUs (AMD EPYC)."]}}